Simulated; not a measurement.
{"formula": "Rb4AgPu3O12", "space_group": "I4/m", "property": "relaxed structure and formation energy", "method": {"name": "r²SCAN+U (U = 1 eV on Pu)", "program": "dft", "known_error": "On 18 oxides and halides of Np and Pu in our tests, each left out of the fit of its elements' energies, it missed measured formation enthalpies by 0.04 eV per atom on average, but, partly against estimated enthalpies, it put some halides 0.05 to 0.27 too low."}, "notes": ["A learned potential took the relaxation's first steps, and DFT finished it. No distortion of lower symmetry was looked for, except any that an order of spins or orbitals brings, so the crystal may be unstable against one.", "The values with spin–orbit coupling rest on a further run, with no atom moved and the spins started along c. All the others leave it out.", "The hull is built from a list of measured and predicted phases of these elements, in the same method. Most of those were relaxed by a learned potential and then loosely by DFT, which in a few left the potential's cell as it was.", "The energies of the metals with a U, and of O₂, F₂ and Cl₂, each have a shift that is fitted to measured formation enthalpies.", "The density takes Pu's mass number as 244.", "A label such as Pu1 counts that element's sites, in the structure's order.", "The formation energy is relative to bcc Rb, fcc Ag, Pu's fitted energy and O₂'s fitted energy.", "Our list of phases has no other structure of this formula, so none was compared.", "The moments on plutonium are the spins alone, without the orbital moment, which opposes the spin and is usually as large or larger. The real moments on plutonium, and their order, may be quite different, or they may vanish.", "Plutonium has no stable isotope, so this crystal is radioactive.", "The formation energy isn't corrected for spin–orbit coupling.", "In our tests on NpO₂ and PuO₂, the gap in r²SCAN+U was 0.9 to 1.4 eV too narrow (against the measured gaps in McCleskey et al., J. Appl. Phys. 113, 013515, 2013).", "With spin–orbit coupling a gap in r²SCAN+U is usually too narrow, so it needn't be nearer the real one than the gap without.", "r²SCAN+U can choose the wrong magnetic order, or give one to a crystal that really has none.", "With a U, an order of the f orbitals can distort a crystal far more than it really does."], "caution": "Some of these results are doubtful; see the notes after them.", "values": {"formation_energy_eV_per_atom": -2.289, "energy_above_hull_meV_per_atom": 3, "band_gap_eV": 1.24, "density_g_per_cm3": 7.07, "volume_Å3_per_atom": 16.14, "magnetic_order": "ferrimagnetic", "kind_of_order_is_decided_in_this_method": false, "net_moment_μB_per_formula_unit": 3.0, "band_gap_with_spin_orbit_eV": 1.03, "dimensions_of_bonding": 3, "is_polar": false, "nearest_neighbours_Å": {"Pu–O": 1.85, "Ag–O": 2.43, "Rb–O": 3.05}, "neighbours": {"Rb": "12 O at 3.05 to 3.09 Å [RbO₁₂ cuboctahedron]", "Ag": "6 O (2 at 2.43 and 4 at 2.48 Å) [AgO₆ octahedron]", "Pu1": "6 O (2 at 1.88 and 4 at 2.08 Å) [PuO₆ octahedron, uneven bonds]", "Pu2": "6 O (2 at 1.85, 2 at 2.16 and 2 at 2.25 Å, the nearest two 180° apart) [PuO₆ octahedron, uneven bonds]", "O1 and O4": "2 Pu at 2.08 to 2.25 Å (179 to 180° apart) and 4 Rb at 3.05 to 3.06 Å", "O2 and O3": "1 Pu at 1.85 to 1.88 Å, 1 Ag at 2.43 to 2.48 Å and 4 Rb at 3.05 to 3.09 Å"}, "shortest_distances_of_other_pairs_Å": {"Rb–Ag": 3.74, "Rb–Pu": 3.74}, "lowest_mixture_of_other_formulas": [{"formula": "Rb2Pu2O7", "space_group": "P-1", "share_of_atoms": 0.55, "formation_energy_eV_per_atom": -2.572, "structure_is_by_analogy": true}, {"formula": "Rb2PuO4", "space_group": "I4/mmm", "share_of_atoms": 0.35, "formation_energy_eV_per_atom": -2.441, "structure_is_from": "the Materials Project"}, {"formula": "AgO", "space_group": "P2_1/c", "share_of_atoms": 0.1, "formation_energy_eV_per_atom": -0.23, "structure_is_from": "the Materials Project"}], "energy_above_that_mixture_meV_per_atom": 3}, "structure": {"cell": {"a": 8.654, "c": 8.621}, "sites": [["Rb", "8f", 0.25, 0.25, 0.25], ["Ag", "2a", 0, 0, 0], ["Pu", "2b", 0, 0, 0.5], ["Pu", "4c", 0, 0.5, 0], ["O", "4d", 0, 0.5, 0.25], ["O", "4e", 0, 0, 0.2817], ["O", "8h", 0.0027, 0.2863, 0], ["O", "8h", 0.2598, 0.4984, 0]], "relaxed_in": "r²SCAN+U (U = 1 eV on Pu)", "before_relaxation": {"source": "a calculated one from the Alexandria database", "space_group": "Im-3m", "cell": {"a": 8.717}, "sites": [["Rb", "8c", 0.25, 0.25, 0.25], ["Ag", "2a", 0, 0, 0], ["Pu", "6b", 0, 0.5, 0.5], ["O", "12d", 0.25, 0, 0.5], ["O", "12e", 0.2836, 0, 0]]}}, "notes_on_the_results": {"notes": ["The crystal's structure is within 0.1 Å of space group I4/mmm.", "The crystal's relaxation began in space group Im-3m with 20 atoms in the primitive cell, and didn't keep that symmetry.", "Through its 6 O, Ag shares corners with 6 Pu. Through its 6 O, each Pu shares corners with 2 Ag and 4 Pu (Pu–O–Pu 179 to 180°). That count leaves out Rb.", "The magnetic order is undecided, since the lowest states are too close to rank with confidence.", "Occupations of the f shells' natural orbitals, out of 1 for each spin, with U = 1 eV on Pu: Pu2, majority 0.99, 0.98, 0.62, 0.32, 0.30, 0.24, 0.18 and minority 0.47, 0.24, 0.21, 0.14 × 2, 0.07, 0.00; Pu1, majority 0.99, 0.60, 0.44 × 2, 0.25 × 2, 0.19 and minority 0.48, 0.30 × 2, 0.23 × 2, 0.19, 0.00. These 5f orbitals are found without spin–orbit coupling, which would mix them, so the real states are combinations of them.", "The electrons with a U may settle in several states, and this is the lowest that a search found in this cell. The orbitals with a U have less symmetry than the starting structure, and the atoms were free to follow.", "Whether the band gap is direct is left open, since the calculated cell is nearly 2 copies of a smaller one, whose bands it folds together."]}, "run_times": {"relaxation_and_ground_state": ["The learned potential PET-OMat, first guess at the structure, which DFT may not use (20 atoms): 7 s on 4 vCPUs (Intel Xeon).", "r²SCAN+U single point, 17 runs (20 atoms): from 19 s (3×3×3 k-mesh, light settings) to 2.9 min (3×3×3 k-mesh, spin-polarised) on 4 vCPUs (Intel Xeon), summing to 20 min.", "r²SCAN+U single point, 5 runs (spin-polarised): from 21 s to 52 s (both of those: 40 atoms, 16 k-points, light settings) on 16 vCPUs (Intel Xeon), summing to 2.7 min.", "r²SCAN+U search for the lowest filling of the orbitals, 3 runs (20 atoms, 2×2×2 k-mesh, spin-polarised, light settings): 60 s to 19 min each on 4 vCPUs (Intel Xeon), summing to 25 min.", "r²SCAN+U relaxation, 7 runs (spin-polarised): from 47 s (20 atoms, 108 k-points, 2 steps) to 11 min (20 atoms, 4×4×4 k-mesh, 13 steps) on 16 vCPUs, summing to 19 min.", "r²SCAN+U single point with band energies, 4 runs (20 atoms, spin-polarised): from 17 s (3×3×3 k-mesh, bands at 15 k-points) to 65 s (108 k-points, bands at 44 k-points) on 16 vCPUs (Intel Xeon), summing to 2.6 min.", "r²SCAN+U+SOC single point with band energies, 2 runs (20 atoms, 3×3×3 k-mesh): 83 s (bands at 15 k-points) and 12 min (with a search for the band edges over many further k-points) on 16 vCPUs.", "Together these used 13 vCPU-hours."]}}